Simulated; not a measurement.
{"formula": "BaAsSe3", "space_group": "P2_1/c", "property": "point defect", "of": {"defect": "Ba vacancy"}, "method": {"name": "r²SCAN+rVV10 supercell at one k-point, searched from several starting structures in PBEsol, corrected for its size, and set against HSE06's band edges", "program": "VASP 6.6.1, with our DFT code for the band edges and the permittivity, and pydefect 0.10.1 for the correction"}, "notes": ["Charges from +2 to −2 were calculated, in a supercell of 60 atoms whose images lie 10.9 Å apart. There, at one mean-value k-point, away from Γ, VASP relaxed 17 defect structures with PBEsol, and then, with r²SCAN+rVV10, the best at each charge that the defect held. A relaxation stops, often at its first step in the second functional, once it is predicted to gain under 4 meV more in the first or 8 meV in the second, and that gain is counted. One that runs out of steps may have up to 50 meV left. The size correction (after Kumagai and Oba) uses a static permittivity of 9.6 to 11.0 by axis.", "Only the nearest neighbours are listed, so longer bonds may be left out.", "The remaining notes are on the crystal's structure and ground state.", "The gap in r²SCAN+rVV10 is typically 20 to 30% too narrow, by our tests."], "caution": "Some of these results are doubtful; see the notes after them.", "structure": {"cell": {"a": 7.187, "b": 8.158, "c": 12.392, "beta": 124.15}, "sites": [["Ba", "4e", 0.207, 0.1025, 0.2495], ["As", "4e", 0.1257, 0.614, 0.067], ["Se", "4e", 0.1269, 0.1938, 0.9536], ["Se", "4e", 0.2936, 0.7083, 0.965], ["Se", "4e", 0.3602, 0.5047, 0.2722]], "relaxed_in": "r²SCAN+rVV10", "starting_structure": "a calculated one from the Alexandria database"}, "values": {"stable_charges": null, "transition_levels": null, "formation_energy_with_fermi_level_at_valence_band_top_eV": null, "formation_energy_with_fermi_level_in_mid_gap_eV": null}, "ground_state": {"method": "r²SCAN+rVV10", "program": "our DFT code", "energy_above_hull_meV_per_atom": 11, "magnetic_order": "none"}, "notes_on_the_results": {"notes": ["The band edges are HSE06's, by our DFT code, 2.4 eV apart. Aligned by the mean electrostatic potential, HSE06's valence-band top lies 0.28 eV below r²SCAN+rVV10's, and its conduction-band bottom 0.29 eV above r²SCAN+rVV10's, whose gap is 1.84 eV with the supercell's settings. Unless it is said below, a deep level stays put while those edges move, so its depth changes by that edge's shift.", "The defect's levels aren't settled, since at a charge of +2 the whole cell rearranged. Started from the same rearrangement, the perfect supercell gains nothing that matters in PBEsol, so the rearrangement is the defect's own, and reaches too far for this cell.", "The study goes on without counting those runs of the defect, so none of the numbers below is settled. As the Fermi level rises through the gap, the defect's charge goes from +1 to 0, then −2. (+1/0) lies 0.32 eV above the valence-band top and 2.10 eV below the conduction-band bottom. (0/−2) isn't settled: at a charge of −1, its hole might trap itself in so polar a crystal, and no distortion that would trap it was calculated. Whatever that state's energy, the charges 0 and −2 cross 0.79 eV above the valence-band top and 1.63 eV below the conduction-band bottom. The charge of 0 may not be stable at all, since the state at a charge of −1 may lie lower.", "At a charge of 0, one Se atom nearby moves 1.7 Å towards the site, and then has 1 As at 2.31 Å, while 2 other Se atoms move 1.3 to 1.4 Å, and two Se have formed a bond of 2.32 Å. At a charge of +1, with one unpaired electron and 36% of the atoms' spin on one Se, one Se atom nearby moves 2.0 Å towards the site, and then has 1 As at 2.33 Å, while 4 other Se atoms move 1.0 to 1.5 Å, and 4 atoms have between them formed 2 Se–Se bonds of 2.31 to 2.38 Å. At a charge of −2, its 9 nearest Se (at first 3.34 to 4.01 Å away) move by up to 0.2 Å outwards and 0.2 Å inwards, and its 2 nearest As (at first 3.99 Å away) move about 0.05 Å inwards.", "Formation energy, not settled: 1.53 eV with the Fermi level in mid-gap (2.04 eV at the valence-band top and −0.89 eV at the conduction-band bottom), under the conditions of growth that favour the defect most, with a chemical potential, counted from the element at 0 K, of −5.16 eV for Ba, in equilibrium with elemental Se, solid Ba₂As₂Se₅ from the Materials Project and solid As₂Se₃ from the Materials Project. Under the conditions that favour it least, it costs 0.09 eV more. Where the energy is below zero, the defect would form until it had moved the Fermi level. These energies put the crystal 11 meV per atom above its competing phases of other formulas, which is within the functional's error, so it is taken as level with them, which narrows the chemical potentials' range or fixes them.", "At a charge of +1 the defect can capture an electron from the conduction-band bottom, which frees 2.10 eV. Its luminescence isn't settled, since its levels aren't, so these numbers are only for information. The atoms then move, by 10.9 amu^½ Å in mass-weighted distance, and give 0.57 eV to phonons, so the emission peaks at 1.52 eV. Of that relaxation, 0.08 eV is the correction for the cell's size, mostly for the ions' polarisation beyond it. The motion and its forces are only those within the cell. By the forces that set off that motion, the phonons' mean energy is 11 meV, and so the Huang–Rhys factor is 54. That makes the band 0.18 eV wide at half its height in the cold, and 0.41 eV at 300 K. The two states' parabolas cross 1.0 eV up, which is the classical barrier to capture without light. Any error in HSE06's gap passes into these energies.", "At a charge of +2 at least one starting structure didn't settle, or rearranged the whole cell, and is left out.", "These further numbers aren't settled. Another state at a charge of +2 isn't counted, since the whole cell rearranged. A state at a charge of −1 isn't counted, since a carrier might trap itself more deeply. If they are counted, then by r²SCAN+rVV10's own states, at +2, +1, 0, −1 and −2, (+2/+1) lies 0.10 eV above the valence-band top, and the metastable (−1/−2) lies 0.47 eV above the valence-band top. A carrier in a wide orbital is counted from its band edge there, and moves with it from r²SCAN to HSE06. The energy of so spread a hole depends on the cell. At its one k-point, the perfect crystal's highest filled level lies 0.03 eV below the valence-band top."], "on_the_method": {"known_error": "This sort of defect wasn't checked systematically, but donors' levels deeper than 0.1 eV were 0.4 eV from measured ones on average, and anion vacancies' 0.6 eV; formation energies were 0.5 eV off for Schottky and Frenkel pairs, nearly all in halides, and a like calculation of neutral oxygen vacancies was 0.8 eV off."}}, "run_times": {"this_property": ["Our DFT code, r²SCAN single point (20 atoms, 24 k-points): 21 s on 4 vCPUs (AMD EPYC).", "Our DFT code, r²SCAN single point (20 atoms, 72 k-points): 15 s on 16 vCPUs (AMD EPYC).", "Our DFT code, r²SCAN single point with band energies, 4 runs (20 atoms): from 12 s (36 k-points, bands at 4 k-points) to 21 s (24 k-points, bands at 36 k-points) on 16 vCPUs (AMD EPYC), summing to 71 s.", "Our DFT code, HSE06 single point with band energies (20 atoms, 24 k-points, bands at 5 k-points): 5.6 min on 32 vCPUs (AMD EPYC).", "Our DFT code, r²SCAN DFPT Γ-point phonons, permittivity and Born charges with their ground state (20 atoms, 24 k-points, further k-points of its own for the field's response): 2.4 min on 16 vCPUs (AMD EPYC).", "pydefect, finite-size charge corrections, 19 runs: 2 to 3 s each on 4 vCPUs (AMD EPYC), summing to 45 s.", "Its runs, timed or not, include those on the perfect crystal, and any on an element, but not those behind its hull of competing phases."]}}